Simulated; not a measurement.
{"formula": "V3O5F", "space_group": "P-1", "property": "orbital make-up of the electronic states", "method": {"name": "r²SCAN+U (U = 1 eV on V), with Löwdin's projections of the states", "program": "our DFT code", "known_error": "In our tests on eleven compounds of Cr to Ni, VASP's U, which acts on other orbitals than our DFT code's, gave the d states 1 to 9 points more of the valence edge, in one made the lowest empty state another band's, and moved the d states' centre up by up to 0.4 eV and the anion's p down by up to 0.6 in the five where those were compared, while another choice of orbitals often changes a share by 10 to 60% of itself."}, "notes": ["Our DFT code projects the states on free atoms' orbitals, made orthogonal by Löwdin's method, and our own script averages over energy, so counts and shares are approximate.", "A shell's centre is the mean energy of the middle 80% of its filled states, over all its element's atoms, and its marks are the means around their 10% and 90% points. Its count includes its share of the bonds, so a formally empty shell has one too.", "What a shell has below the lowest energy that is counted, as in the 2s bands of N, O and F, is left out, so its count can be short.", "Energies are from the valence-band top, and states are counted down to −12 eV. A shell may have gaps between its marks, so its centre is a mean and needn't be a level. Weight in a distant band can pull a mark far out, and the centre too.", "The U lowers the filled states of the shell that it acts on and raises the empty ones, so these figures depend on its size.", "The shares of the highest filled and the lowest empty state are means over any states that are degenerate with them. Those within 0.3 eV can differ, since a flatter band nearby can outweigh that state.", "The rest of the states lies in shells that aren't named, such as most elements' outer s, or in no orbital, as between the atoms. Most metals' empty p shells aren't projected on, so their neighbours' counts and shares take in part of that weight.", "The remaining notes are on the crystal's structure and ground state.", "In our tests on oxides, the gap in r²SCAN with a U missed measured ones by 0.5 eV on average, and was about as often too wide as too narrow.", "r²SCAN+U can choose the wrong magnetic order, or give one to a crystal that really has none."], "caution": "The crystal's structure or ground state is in some doubt; see the notes after the results.", "values": {"filled_shells": {"V 3d": {"electrons_per_atom": 3.0, "centre_eV": -3.24, "lower_mark_eV": -6.5, "upper_mark_eV": -0.4}, "O 2p": {"electrons_per_atom": 4.9, "centre_eV": -4.09, "lower_mark_eV": -6.1, "upper_mark_eV": -2.2}, "F 2p": {"electrons_per_atom": 5.6, "centre_eV": -6.76, "lower_mark_eV": -7.8, "upper_mark_eV": -4.6}}, "shares_within_0.3_eV_of_the_valence_band_top_percent": {"V 3d": 81, "O 2p": 15, "F 2p": 2, "the rest": 2}, "shares_within_0.3_eV_of_the_conduction_band_bottom_percent": {"V 3d": 87, "O 2p": 11, "the rest": 1}, "shares_of_the_highest_filled_state_percent": {"V 3d": 77, "O 2p": 19, "F 2p": 3, "the rest": 2}, "shares_of_the_lowest_empty_state_percent": {"V 3d": 91, "O 2p": 8, "the rest": 1}}, "structure": {"cell": {"a": 4.51, "b": 5.403, "c": 7.557, "alpha": 86.93, "beta": 89.06, "gamma": 88.29}, "sites": [["V", "1a", 0, 0, 0], ["V", "1e", 0.5, 0.5, 0], ["V", "2i", 0.0177, 0.3536, 0.6728], ["V", "2i", 0.4811, 0.8472, 0.646], ["O", "2i", 0.1897, 0.7019, 0.1038], ["O", "2i", 0.2041, 0.3712, 0.4272], ["O", "2i", 0.2149, 0.0241, 0.7674], ["O", "2i", 0.2989, 0.5284, 0.7641], ["O", "2i", 0.2916, 0.8709, 0.431], ["F", "2i", 0.3009, 0.1979, 0.1061]], "relaxed_in": "r²SCAN+U (U = 1 eV on V)", "starting_structure": "a calculated one from the Materials Project"}, "ground_state": {"method": "r²SCAN+U", "program": "our DFT code", "energy_above_hull_meV_per_atom": 35, "magnetic_order": "antiferromagnetic"}, "notes_on_the_results": {"notes": ["The remaining notes are on the crystal's structure and ground state.", "The crystal lies 35 meV per atom above another structure of this formula, one from the Materials Project in space group Pmn2_1.", "The electrons with a U may settle in several states, and this is the lowest that a search found in this cell."]}, "run_times": {"this_property": ["Our DFT code, r²SCAN+U single point with density of states (36 atoms, 126 k-points, 528-point k-mesh for the density of states, spin-polarised): 7.5 min on 16 vCPUs (Intel Xeon)."]}}